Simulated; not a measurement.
{"formula": "CeVO4", "space_group": "I4_1/amd", "property": "the elastic constants, and the bulk, shear and Young's moduli, in a hybrid", "method": {"name": "small strains in a hybrid, starting from the crystal as relaxed in PBE0", "program": "dft", "run_in": "PBE0", "as_run": ["The DFT code strained the relaxed crystal in PBE0. Its stresses aren't corrected for its coarse k-mesh, since we make no such correction for a magnetic insulator."], "by_quantity": ["bulk modulus: PBE0, Hill's mean"], "in_general": "The crystal is strained slightly along each independent direction, in the hybrid that relaxed it and its own magnetic order. Each cell's atoms are relaxed on a coarse k-mesh, and r²SCAN's change of stress on a fine one corrects for that, except in a magnetic or correlated insulator, or where a strain nearly closes r²SCAN's gap. The moduli are Hill's means at 0 K. The DFT code relaxes the crystal and each strained cell's atoms, and gives the stresses. Our own scripts combine them and fit the constants."}, "notes": ["The DFT code strained the relaxed crystal in PBE0. Its stresses aren't corrected for its coarse k-mesh, since we make no such correction for a magnetic insulator."], "caution": "Some of these results are doubtful; see the notes after them.", "structure": {"origin_choice": 2, "cell": {"a": 7.399, "c": 6.476}, "sites": [["Ce", "4a", 0, 0.75, 0.125], ["V", "4b", 0, 0.25, 0.375], ["O", "16h", 0, 0.073, 0.208]], "relaxed_in": "PBE0", "starting_structure": "a measured one from the Crystallography Open Database"}, "values": {"bulk_modulus_in_GPa": 118, "shear_modulus_in_GPa": 40, "Young's_modulus_in_GPa": 107}, "notes_on_the_results": {"notes": ["Elastic constants in GPa (atoms relaxed under strains of about 1%, x along a and y in the plane of a and b, averaged over magnetic domains): C₁₁ = 201, C₁₂ = 37.0, C₁₃ = 78.9, C₃₃ = 308, C₄₄ = 40.0, C₆₆ = 9.3.", "A polycrystal, by Hill's mean: bulk modulus 118 GPa, shear modulus 39.9 GPa, Young's modulus 107 GPa, Poisson's ratio 0.35. The crystal is so anisotropic that the mean is only a rough guide, since Reuss's and Voigt's bounds put the shear modulus between 27.5 and 52.3 GPa."]}, "run_times": {"this_calculation": ["PBE0 relaxation in a fixed cell for the elastic constants, 6 runs (24 atoms, 32 k-points, spin-polarised): from 13 min (5 steps) to 1.7 h (7 steps) on 16 vCPUs, summing to 3.4 h.", "PBE0 relaxation in a fixed cell for the elastic constants, 3 runs (24 atoms, 32 k-points, spin-polarised): from 43 min (8 steps) to 66 min (6 steps) on 32 vCPUs, summing to 2.8 h.", "Together these used 145 vCPU-hours."]}}